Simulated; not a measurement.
{"formula": "C14H18Fe", "space_group": "P-1", "property": "effective masses", "method": {"name": "r²SCAN+rVV10 without spin–orbit coupling or phonons, as the bare bands' conductivity masses, averaged over each edge's carriers at 300 K", "program": "The DFT code and BoltzTraP2 26.3.1"}, "notes": ["A carrier's mass is the harmonic mean over directions.", "The distance to the next band is the least at one k-point, among the states within 0.1 eV of the edge.", "A density-of-states mass is that of one band with both spins which would hold as many carriers.", "The moments are held in their order, which a real crystal may have lost at 300 K. Another order, even of nearly the same energy, can halve or double a heavy mass.", "Values are capped at 50 mₑ. A heavier mass is only rough, and the interpolation's noise can make it far too light.", "Coordinates of k are in the reciprocal axes of the conventional cell.", "The remaining notes are on the crystal's structure and ground state.", "Without a U, the gap in r²SCAN+rVV10 of a compound with moments on an open d shell can be several times too narrow.", "r²SCAN+rVV10 can choose the wrong magnetic order, or give one to a crystal that really has none."], "caution": "Some of these results are doubtful; see the notes after them.", "values": {"electron_mass_mₑ": "over 50", "electron_masses_by_direction_mₑ": {"at 6° from b": "over 50", "at 24° from the normal to the bc plane": "over 50", "at 16° from [1−11]": "over 50"}, "electron_density_of_states_mass_mₑ": 11, "effective_density_of_conduction_states_at_300_K_per_cm3": 8.9e+20, "conduction_bottom_at": "zone-boundary point k = (0.5, 0, 0.5)", "distance_to_the_next_conduction_band_of_its_spin_eV": 0.26, "distance_to_the_conduction_bottom_of_the_other_spin_eV": 0.11, "hole_mass_mₑ": "over 50", "hole_masses_by_direction_mₑ": {"at 12° from a": 33, "at 14° from [01−1]": "over 50", "at 10° from [1−1−1]": "over 50"}, "hole_density_of_states_mass_mₑ": 12, "effective_density_of_valence_states_at_300_K_per_cm3": 1e+21, "valence_top_at": "zone-boundary point k = (0.5, 0.5, 0)", "distance_to_the_next_valence_band_of_its_spin_eV": 0.24, "distance_to_the_valence_top_of_the_other_spin_eV": 0.08}, "structure": {"cell": {"a": 7.322, "b": 8.674, "c": 9.711, "alpha": 64.98, "beta": 76.72, "gamma": 75.72}, "sites": [["Fe", "2i", 0.0271, 0.0765, 0.369], ["C", "2i", 0.1804, 0.6882, 0.9218], ["C", "2i", 0.193, 0.5441, 0.6645], ["C", "2i", 0.1914, 0.792, 0.7533], ["C", "2i", 0.1962, 0.7258, 0.6382], ["C", "2i", 0.2068, 0.9729, 0.6784], ["C", "2i", 0.2109, 0.0898, 0.754], ["C", "2i", 0.2405, 0.8619, 0.49], ["C", "2i", 0.2473, 0.0132, 0.5147], ["C", "2i", 0.2605, 0.9075, 0.3261], ["C", "2i", 0.2719, 0.1541, 0.3664], ["C", "2i", 0.2747, 0.7872, 0.2494], ["C", "2i", 0.2941, 0.0838, 0.2516], ["C", "2i", 0.3, 0.33, 0.3387], ["C", "2i", 0.3526, 0.1749, 0.0838], ["H", "2i", 0.1061, 0.5801, 0.9561], ["H", "2i", 0.1037, 0.7656, 0.9881], ["H", "2i", 0.1362, 0.4708, 0.7829], ["H", "2i", 0.1044, 0.539, 0.5904], ["H", "2i", 0.147, 0.0403, 0.8744], ["H", "2i", 0.1315, 0.2187, 0.6985], ["H", "2i", 0.1843, 0.6894, 0.3159], ["H", "2i", 0.2203, 0.3699, 0.4313], ["H", "2i", 0.2303, 0.8565, 0.1358], ["H", "2i", 0.2518, 0.4265, 0.2315], ["H", "2i", 0.2878, 0.1357, 0.0156], ["H", "2i", 0.312, 0.3147, 0.0478], ["H", "2i", 0.3226, 0.6349, 0.9567], ["H", "2i", 0.336, 0.4756, 0.6399], ["H", "2i", 0.357, 0.1043, 0.7494], ["H", "2i", 0.4205, 0.7187, 0.2342], ["H", "2i", 0.4502, 0.3337, 0.3327], ["H", "2i", 0.5071, 0.147, 0.0532]], "relaxed_in": "r²SCAN+rVV10", "starting_structure": "a measured one from the Crystallography Open Database"}, "ground_state": {"method": "r²SCAN+rVV10", "program": "dft", "energy_above_hull_meV_per_atom": 126, "magnetic_order": "ferromagnetic", "kind_of_order_is_decided_in_this_method": false}, "notes_on_the_results": {"notes": ["Electrons, whose edge lies at the zone-boundary point k = (0.5, 0, 0.5): 82 mₑ at 6° from b, 180 at 24° from the normal to the bc plane and 360 at 16° from [1−11], with a harmonic mean of 150. Their density-of-states mass, that of one band with both spins which would hold as many carriers as all their valleys do, is 10.8 mₑ. At the edge's own wavevector, the next band of its spin lies 0.31 eV higher. Among the states within 0.1 eV of the edge, that vertical distance falls to about 0.26 eV. The other spin's edge lies about 0.11 eV higher.", "The valence band comes within 0.02 eV of its top at the zone-boundary point k = (0.5, 0, 0.5) too.", "Holes, whose edge lies at the zone-boundary point k = (0.5, 0.5, 0): 32.9 mₑ at 12° from a, 150 at 14° from [01−1] and 520 at 10° from [1−1−1], with a harmonic mean of 77. Their band comes within 0.02 eV of that edge at the zone-boundary point k = (0.5, 0, 0.5), where the gap counts as direct. Their density-of-states mass, that of one band with both spins which would hold as many carriers as all their valleys do, is 11.6 mₑ. At the edge's own wavevector, the next band of its spin lies 0.40 eV lower. Among the states within 0.1 eV of the edge, that vertical distance falls to about 0.24 eV. The other spin's edge lies about 0.08 eV lower.", "HSE06 puts the valence top at Γ, so the holes' masses may differ from these.", "HSE06 puts the conduction bottom in the other spin, so the electrons' masses may differ from these.", "The gap of these bands, 1.47 eV, is well under HSE06's, 2.50, but HSE06 can overstate the gaps of such compounds, so either may be the nearer.", "The remaining notes are on the crystal's structure and ground state.", "Its volume ends 5% smaller than in the measured structure from which it began. The calculation leaves out thermal and zero-point expansion.", "The magnetic order is undecided, since the lowest states are too close to rank with confidence."], "on_the_method": {"known_error": "We have no test on magnets or on crystals of molecules or on bands as narrow as its electrons' and holes', whose masses depend strongly on the functional, and whose real carriers often hop as small polarons."}}, "run_times": {"this_property": ["r²SCAN+rVV10 single point with band energies, 5 runs (66 atoms, 72 k-points, spin-polarised): from 18 s (bands at 1 k-point) to 79 s (bands at 320 k-points) on 16 vCPUs (AMD EPYC), summing to 4.5 min.", "BoltzTraP2, band interpolation and Boltzmann transport (66 atoms, 8 bands, 173 irreducible k-points): 3 s on 4 vCPUs (AMD EPYC).", "Together these used 71 vCPU-minutes."]}}